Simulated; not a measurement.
{"material": "WNi₄ on diamond(111)", "family": "contacts to diamond", "design": {"semiconductor": "diamond", "face": "(111)", "contact": "WNi4", "termination": null}, "name": "WNi₄ on diamond(111)", "semiconductor": "diamond", "semiconductor_face": "(111)", "contact": "WNi4", "contact_structure": "relaxed from COD 1523560", "contact_space_group": "I4/m", "spin": "none, so any magnetic order is left out", "terminating_element": null, "segregated_element": null, "method": "Periodic cells of alternating semiconductor and contact, each with two interfaces and its own orientation of the contact, which takes the strain. The learned potential PET-MAD chose each cell's endings and arrangement. Our DFT code then relaxed all but the semiconductor's middle in r²SCAN (PAW, 480 eV). A barrier joins r²SCAN's Fermi level to the bulk's HSE06 band edges through the electrostatic potential in that middle, with spin–orbit coupling in the valence edge. It and the interface energy are means of the cell's two interfaces. The interface energy is against the bulk semiconductor and the strained contact, whose strain energy is the learned potential's, at the chemical potentials given, which are in the middle of any range that is left free, and against the pure element for any added atoms. That with no reservoir has each cell at the potentials that favour it least, of those that the two crystals allow. A relaxation has settled once its forces are under 0.12 eV/Å and the next step promises under 0.03 eV, or once they are under 0.35 eV/Å and two steps have gained under 0.03 eV.", "check_against_measurements": {"summary": "This method failed its comparison with measurements on such contacts. Against published hole barriers of 38 contacts on bare or terminated diamond, it was 0.62 eV off (root mean square), and 0.31 eV too high on average. The difference between two contacts or terminations was 0.66 eV off, which ties with the 0.67 eV of predicting none. Compounds and interface energies are unchecked. That comparison came before terminated faces were made to keep their order, and a rerun of most of those cases was no better. The calculated gap is 5.30 eV, against a measured 5.47 (as quoted by Baumann and Nemanich, Journal of Applied Physics 83, 2072, 1998). So these values are this method's, and aren't known to be a real contact's.", "properties": {}}, "notes": ["every interface is clean and at 0 K; the search lets the outer 3 to 4 Å of each crystal mix, which for a reactive metal can take up most or all of the contact, as that may be only 11 Å thick", "the search is short and can miss the lowest arrangement, and the barriers have no image lowering or band bending", "the k-mesh is shifted to leave out the zone's centre, so states at a band's very edge aren't sampled; a negative barrier means that the Fermi level lies in the band, and its size is rough", "VASP supplied the band edges' small steps from the k-mesh to the true extrema, and the spin–orbit shift"], "electron_barrier_eV": 4.45, "hole_barrier_eV": 0.85, "hse06_band_gap_eV": 5.3, "interface_energy_J_per_m2": 3.31, "interface_energy_with_no_reservoir_J_per_m2": 3.31, "values_are": "means over the cells", "cells_without_a_result": 0, "barrier_standard_error_eV": 0.1, "barrier_standard_error_is": "from the 0.14 eV by which such a contact's cells usually scatter", "chemical_potentials_against_the_elements_eV": {"C": 0.0, "W": -0.15, "Ni": -0.04}, "cells": [{"contact_face": "(121)", "contact_strains_percent": [0.5, -0.9], "area_angstrom2": 27.4, "formula": "C110Ni28W7", "electron_barrier_eV": 4.43, "hole_barrier_eV": 0.87, "interface_energy_J_per_m2": 3.3, "k_mesh": [6, 4, 1], "largest_force_eV_per_angstrom": 0.346, "relaxation_settled": true, "thickest_mixed_layer_angstrom": 0.0, "contact_atoms": 35, "contact_atoms_over_3.6_angstrom_from_the_semiconductors": 25, "structure_from_the_learned_potential": {"lattice_angstrom": [[0.0, 4.361, 0.0], [-6.294, -2.18, 0.0], [2.613, 1.576, 37.473]], "species": ["Ni", "Ni", "Ni", "W", "Ni", "W", "Ni", "Ni", "Ni", "Ni", "C", "C", "C", "C", "C", "C", "C", "C", "C", "C", "C", "C", "C", "C", "C", "C", "C", "C", "C", "C", "C", "C", "C", "C", "C", "C", "C", "C", "C", "C", "C", "C", "C", "C", "C", "C", "C", "C", "C", "C", "C", "C", "C", "C", "C", "C", "C", "C", "C", "C", "C", "C", "C", "C", "C", "C", "C", "C", "C", "C", "C", "C", "C", "C", "C", "C", "C", "C", "C", "C", "C", "C", "C", "C", "C", "C", "C", "C", "C", "C", "C", "C", "C", "C", "C", "C", "C", "C", "C", "C", "C", "C", "C", "C", "C", "C", "C", "C", "C", "C", "C", "C", "C", "C", "C", "C", "C", "C", "C", "C", "Ni", "Ni", "Ni", "Ni", "W", "Ni", "W", "Ni", "Ni", "Ni", "Ni", "Ni", "W", "Ni", "Ni", "Ni", "Ni", "W", "Ni", "Ni", "Ni", "Ni", "W", "Ni", "Ni"], "cartesian_positions_angstrom": [[-0.012, 1.404, -14.628], [-5.058, 1.453, -14.639], [-3.761, -0.788, -14.631], [-2.515, 1.401, -14.572], [-1.265, 3.586, -14.585], [-5.029, 0.004, -12.655], [-2.508, -0.096, -12.505], [-1.221, 2.196, -12.506], [-3.825, 2.181, -12.496], [-0.014, -0.003, -12.499], [-2.522, 0.004, -10.533], [-1.26, 2.177, -10.537], [-3.782, 2.173, -10.527], [-6.291, 2.178, -10.533], [-5.036, -0.006, -10.502], [-2.52, 2.908, -10.065], [-1.258, 0.725, -10.063], [-3.773, 0.725, -10.034], [-6.301, 0.726, -10.038], [-5.036, -1.464, -10.028], [-1.252, 0.722, -8.481], [-2.509, 2.903, -8.484], [-3.765, 0.724, -8.474], [-5.027, -1.462, -8.47], [0.004, 2.905, -8.477], [-2.511, 1.451, -7.974], [-3.768, -0.732, -7.974], [-6.287, -0.731, -7.974], [-5.028, 1.448, -7.971], [-1.252, 3.629, -7.97], [-3.771, -0.724, -6.427], [-2.51, 1.457, -6.428], [-5.03, 1.453, -6.425], [0.007, 1.455, -6.427], [-1.25, 3.634, -6.424], [-1.252, 2.18, -5.909], [-6.288, 2.182, -5.91], [-3.769, 2.182, -5.91], [-2.509, 0.002, -5.913], [-5.03, 0.0, -5.91], [-1.261, 2.184, -4.368], [-2.515, 0.005, -4.37], [-3.775, 2.184, -4.365], [-5.036, 0.004, -4.372], [-6.292, 2.184, -4.367], [-5.034, -1.448, -3.85], [-2.516, 2.914, -3.854], [-3.777, 0.726, -3.857], [0.0, 2.907, -3.855], [-1.258, 0.733, -3.854], [-5.036, -1.454, -2.313], [-2.518, 2.907, -2.313], [-3.777, 0.727, -2.313], [0.0, 2.907, -2.313], [-1.259, 0.727, -2.313], [-3.777, -0.727, -1.799], [-1.259, 3.634, -1.799], [-2.518, 1.454, -1.799], [-5.036, 1.454, -1.799], [0.0, 1.454, -1.799], [-3.777, -0.727, -0.257], [-1.259, 3.634, -0.257], [-2.518, 1.454, -0.257], [-5.036, 1.454, -0.257], [0.0, 1.454, -0.257], [-2.518, 0.0, 0.257], [0.0, 4.361, 0.257], [-1.259, 2.18, 0.257], [-3.777, 2.18, 0.257], [-5.036, 0.0, 0.257], [-2.518, 0.0, 1.799], [0.0, 4.361, 1.799], [-1.259, 2.18, 1.799], [-3.777, 2.18, 1.799], [-5.036, 0.0, 1.799], [-1.259, 0.727, 2.313], [-5.036, -1.454, 2.313], [0.0, 2.907, 2.313], [-2.518, 2.907, 2.313], [-3.777, 0.727, 2.313], [-1.258, 0.729, 3.855], [-5.036, -1.453, 3.853], [0.001, 2.908, 3.853], [-2.518, 2.908, 3.855], [-3.775, 0.729, 3.852], [0.001, 1.456, 4.366], [-2.517, 1.454, 4.366], [-5.034, 1.455, 4.366], [-1.257, 3.634, 4.364], [-3.777, -0.724, 4.364], [-6.291, -0.726, 5.907], [-5.038, 1.454, 5.909], [-1.264, 3.634, 5.903], [-2.52, 1.452, 5.908], [-3.778, -0.73, 5.907], [-1.259, 2.181, 6.422], [-5.032, 0.001, 6.423], [-2.522, -0.002, 6.421], [-3.778, 2.178, 6.423], [-6.3, 2.181, 6.42], [-1.259, 2.178, 7.97], [-0.006, 4.357, 7.964], [-5.035, -0.004, 7.97], [-2.522, -0.006, 7.97], [-3.777, 2.176, 7.968], [-6.294, 0.727, 8.47], [-5.035, -1.462, 8.467], [-1.267, 0.725, 8.469], [-3.778, 0.724, 8.48], [-2.52, 2.9, 8.475], [-6.294, 0.73, 10.029], [-1.263, 0.721, 10.03], [-5.03, -1.459, 10.028], [-3.778, 0.721, 10.061], [-2.517, 2.903, 10.057], [-0.001, 1.451, 10.494], [-1.256, 3.634, 10.52], [-5.038, 1.452, 10.526], [-2.514, 1.445, 10.524], [-3.78, -0.732, 10.53], [-5.029, 1.45, 12.493], [-1.218, 3.627, 12.49], [-2.538, 1.539, 12.499], [-3.825, -0.75, 12.5], [-0.018, 1.44, 12.645], [-3.777, 2.219, 14.581], [-2.527, 0.042, 14.571], [-1.283, 2.232, 14.625], [-6.277, 2.169, 14.634], [-5.032, 0.035, 14.62], [-1.249, 0.768, 16.655], [-6.275, 0.754, 16.683], [-5.013, -1.415, 16.69], [-3.748, 0.783, 16.659], [-2.493, 2.961, 16.667], [-3.743, -0.66, 18.727], [-2.473, 1.512, 18.718], [-1.215, 3.691, 18.735], [-6.253, -0.671, 18.752], [-4.981, 1.497, 18.741], [-6.232, -2.124, 20.802], [-4.979, 0.058, 20.809], [-3.713, 2.256, 20.778], [-2.452, 0.088, 20.786], [-1.181, 2.251, 20.814]]}, "structure_relaxed_in_r2scan": {"lattice_angstrom": [[0.0, 4.361, 0.0], [-6.294, -2.18, 0.0], [2.72, 1.612, 37.469]], "species": ["Ni", "Ni", "Ni", "W", "Ni", "W", "Ni", "Ni", "Ni", "Ni", "C", "C", "C", "C", "C", "C", "C", "C", "C", "C", "C", "C", "C", "C", "C", "C", "C", "C", "C", "C", "C", "C", "C", "C", "C", "C", "C", "C", "C", "C", "C", "C", "C", "C", "C", "C", "C", "C", "C", "C", "C", "C", "C", "C", "C", "C", "C", "C", "C", "C", "C", "C", "C", "C", "C", "C", "C", "C", "C", "C", "C", "C", "C", "C", "C", "C", "C", "C", "C", "C", "C", "C", "C", "C", "C", "C", "C", "C", "C", "C", "C", "C", "C", "C", "C", "C", "C", "C", "C", "C", "C", "C", "C", "C", "C", "C", "C", "C", "C", "C", "C", "C", "C", "C", "C", "C", "C", "C", "C", "C", "Ni", "Ni", "Ni", "Ni", "W", "Ni", "W", "Ni", "Ni", "Ni", "Ni", "Ni", "W", "Ni", "Ni", "Ni", "Ni", "W", "Ni", "Ni", "Ni", "Ni", "W", "Ni", "Ni"], "cartesian_positions_angstrom": [[-0.062, 1.393, -14.615], [-5.115, 1.434, -14.62], [-3.815, -0.788, -14.616], [-2.574, 1.39, -14.616], [-1.299, 3.569, -14.564], [-5.063, -0.015, -12.644], [-2.538, -0.088, -12.521], [-1.259, 2.162, -12.523], [-3.863, 2.176, -12.521], [-0.017, -0.039, -12.502], [-2.527, 0.007, -10.537], [-1.265, 2.178, -10.544], [-3.787, 2.179, -10.534], [-6.295, 2.18, -10.532], [-5.045, -0.002, -10.504], [-2.523, 2.907, -10.074], [-1.267, 0.726, -10.074], [-3.783, 0.727, -10.056], [-6.303, 0.726, -10.052], [-5.042, -1.452, -10.042], [-1.26, 0.728, -8.485], [-2.513, 2.903, -8.482], [-3.782, 0.728, -8.472], [-5.031, -1.454, -8.474], [-0.001, 2.908, -8.477], [-2.519, 1.451, -7.979], [-3.77, -0.728, -7.976], [-6.294, -0.728, -7.978], [-5.041, 1.457, -7.97], [-1.258, 3.637, -7.979], [-3.77, -0.724, -6.426], [-2.515, 1.458, -6.428], [-5.036, 1.451, -6.425], [-0.004, 1.458, -6.429], [-1.26, 3.636, -6.429], [-1.259, 2.185, -5.912], [-6.294, 2.184, -5.915], [-3.778, 2.182, -5.915], [-2.514, 0.006, -5.915], [-5.035, -0.002, -5.915], [-1.264, 2.184, -4.369], [-2.516, 0.004, -4.371], [-3.778, 2.18, -4.369], [-5.036, 0.005, -4.368], [-6.291, 2.182, -4.368], [-5.034, -1.447, -3.857], [-2.522, 2.912, -3.855], [-3.774, 0.728, -3.854], [-0.004, 2.909, -3.856], [-1.256, 0.729, -3.856], [-5.036, -1.454, -2.313], [-2.518, 2.907, -2.313], [-3.777, 0.727, -2.313], [0.0, 2.907, -2.313], [-1.259, 0.727, -2.313], [-3.777, -0.727, -1.799], [-1.259, 3.634, -1.799], [-2.518, 1.454, -1.799], [-5.036, 1.454, -1.799], [0.0, 1.454, -1.799], [-3.777, -0.727, -0.257], [-1.259, 3.634, -0.257], [-2.518, 1.454, -0.257], [-5.036, 1.454, -0.257], [0.0, 1.454, -0.257], [-2.518, 0.0, 0.257], [0.0, 4.361, 0.257], [-1.259, 2.18, 0.257], [-3.777, 2.18, 0.257], [-5.036, 0.0, 0.257], [-2.518, 0.0, 1.799], [0.0, 4.361, 1.799], [-1.259, 2.18, 1.799], [-3.777, 2.18, 1.799], [-5.036, 0.0, 1.799], [-1.259, 0.727, 2.313], [-5.036, -1.454, 2.313], [0.0, 2.907, 2.313], [-2.518, 2.907, 2.313], [-3.777, 0.727, 2.313], [-1.259, 0.727, 3.854], [-5.034, -1.454, 3.856], [0.0, 2.907, 3.857], [-2.521, 2.91, 3.855], [-3.776, 0.73, 3.856], [0.0, 1.453, 4.373], [-2.516, 1.456, 4.372], [-5.036, 1.454, 4.374], [-1.26, 3.635, 4.372], [-3.779, -0.723, 4.373], [-6.291, -0.726, 5.918], [-5.04, 1.457, 5.919], [-1.264, 3.632, 5.919], [-2.517, 1.458, 5.916], [-3.774, -0.728, 5.916], [-1.258, 2.178, 6.429], [-5.03, 0.002, 6.428], [-2.521, 0.005, 6.431], [-3.778, 2.18, 6.429], [-6.301, 2.182, 6.428], [-1.258, 2.186, 7.979], [-0.007, 4.358, 7.974], [-5.028, 0.0, 7.978], [-2.518, -0.005, 7.981], [-3.781, 2.182, 7.979], [-6.288, 0.729, 8.482], [-5.042, -1.456, 8.479], [-1.264, 0.728, 8.479], [-3.771, 0.73, 8.491], [-2.521, 2.905, 8.493], [-6.29, 0.726, 10.049], [-1.257, 0.727, 10.064], [-5.033, -1.452, 10.055], [-3.773, 0.725, 10.082], [-2.515, 2.907, 10.084], [0.006, 1.458, 10.511], [-1.25, 3.635, 10.54], [-5.038, 1.456, 10.538], [-2.514, 1.446, 10.544], [-3.776, -0.726, 10.55], [-5.04, 1.483, 12.508], [-1.194, 3.629, 12.527], [-2.52, 1.534, 12.527], [-3.798, -0.717, 12.528], [0.002, 1.458, 12.65], [-3.768, 2.233, 14.568], [-2.493, 0.052, 14.62], [-1.251, 2.23, 14.621], [-6.247, 2.187, 14.626], [-5.005, 0.049, 14.62], [-1.208, 0.789, 16.67], [-6.241, 0.78, 16.681], [-4.979, -1.396, 16.689], [-3.72, 0.788, 16.668], [-2.464, 2.959, 16.668], [-3.701, -0.647, 18.74], [-2.441, 1.529, 18.728], [-1.18, 3.705, 18.737], [-6.212, -0.661, 18.745], [-4.953, 1.517, 18.734], [-6.188, -2.089, 20.805], [-4.931, 0.08, 20.807], [-3.671, 2.265, 20.785], [-2.41, 0.089, 20.792], [-1.149, 2.261, 20.804]]}}, {"contact_face": "(121)", "contact_strains_percent": [0.5, -0.9], "area_angstrom2": 27.4, "formula": "C100Ni28W7", "electron_barrier_eV": 4.46, "hole_barrier_eV": 0.84, "interface_energy_J_per_m2": 3.33, "rough_electron_barriers_at_the_semiconductors_upper_and_lower_faces_from_the_field_in_its_middle_eV": [4.52, 4.4], "k_mesh": [6, 4, 1], "largest_force_eV_per_angstrom": 0.216, "relaxation_settled": true, "thickest_mixed_layer_angstrom": 0.0, "contact_atoms": 35, "contact_atoms_over_3.6_angstrom_from_the_semiconductors": 25, "structure_from_the_learned_potential": {"lattice_angstrom": [[0.0, 4.361, 0.0], [-6.294, -2.18, 0.0], [-1.366, 0.611, 35.411]], "species": ["Ni", "Ni", "Ni", "W", "Ni", "W", "Ni", "Ni", "Ni", "Ni", "C", "C", "C", "C", "C", "C", "C", "C", "C", "C", "C", "C", "C", "C", "C", "C", "C", "C", "C", "C", "C", "C", "C", "C", "C", "C", "C", "C", "C", "C", "C", "C", "C", "C", "C", "C", "C", "C", "C", "C", "C", "C", "C", "C", "C", "C", "C", "C", "C", "C", "C", "C", "C", "C", "C", "C", "C", "C", "C", "C", "C", "C", "C", "C", "C", "C", "C", "C", "C", "C", "C", "C", "C", "C", "C", "C", "C", "C", "C", "C", "C", "C", "C", "C", "C", "C", "C", "C", "C", "C", "C", "C", "C", "C", "C", "C", "C", "C", "C", "C", "Ni", "Ni", "Ni", "Ni", "W", "Ni", "W", "Ni", "Ni", "Ni", "Ni", "Ni", "W", "Ni", "Ni", "Ni", "Ni", "W", "Ni", "Ni", "Ni", "Ni", "W", "Ni", "Ni"], "cartesian_positions_angstrom": [[-1.253, 0.759, -14.618], [-2.499, 2.89, -14.631], [-3.8, 0.775, -14.624], [-5.044, -1.414, -14.564], [-6.294, 0.76, -14.577], [-2.533, -0.019, -12.646], [-0.047, -0.026, -12.498], [-5.052, 0.083, -12.496], [-3.736, 2.164, -12.489], [-1.253, 2.168, -12.491], [-0.009, 0.004, -10.527], [-1.266, 2.18, -10.527], [-3.777, 2.18, -10.522], [-5.035, 0.003, -10.522], [-2.517, -0.002, -10.493], [-5.038, -1.454, -10.063], [-0.006, 2.907, -10.055], [-3.78, 0.73, -10.03], [-1.258, 0.734, -10.027], [-2.521, 2.898, -10.024], [-6.289, 0.728, -8.473], [-1.256, 0.734, -8.466], [-5.035, -1.452, -8.476], [-3.772, 0.729, -8.467], [-2.516, 2.907, -8.463], [0.003, 1.456, -7.959], [-5.03, 1.454, -7.961], [-3.776, -0.727, -7.96], [-1.252, 3.637, -7.964], [-2.515, 1.456, -7.95], [-5.032, 1.453, -6.416], [0.008, 1.45, -6.413], [-3.776, -0.724, -6.416], [-2.51, 1.455, -6.408], [-1.255, 3.632, -6.42], [-6.292, 2.176, -5.905], [-1.249, 2.182, -5.9], [-3.774, 2.181, -5.906], [-5.032, 0.002, -5.901], [-2.512, 0.0, -5.905], [-2.523, -0.004, -4.363], [0.001, 4.356, -4.364], [-1.256, 2.17, -4.361], [-3.773, 2.182, -4.367], [-5.034, -0.004, -4.363], [-5.035, -1.459, -3.853], [-2.512, 2.904, -3.848], [-3.778, 0.729, -3.85], [0.001, 2.901, -3.851], [-1.259, 0.717, -3.85], [-5.036, -1.454, -2.313], [-2.518, 2.907, -2.313], [-3.777, 0.727, -2.313], [0.0, 2.907, -2.313], [-1.259, 0.727, -2.313], [-3.777, -0.727, -1.799], [-1.259, 3.634, -1.799], [-2.518, 1.454, -1.799], [-5.036, 1.454, -1.799], [0.0, 1.454, -1.799], [-3.777, -0.727, -0.257], [-1.259, 3.634, -0.257], [-2.518, 1.454, -0.257], [-5.036, 1.454, -0.257], [0.0, 1.454, -0.257], [-2.518, 0.0, 0.257], [0.0, 4.361, 0.257], [-1.259, 2.18, 0.257], [-3.777, 2.18, 0.257], [-5.036, 0.0, 0.257], [-2.518, 0.0, 1.799], [0.0, 4.361, 1.799], [-1.259, 2.18, 1.799], [-3.777, 2.18, 1.799], [-5.036, 0.0, 1.799], [-1.259, 0.727, 2.313], [-5.036, -1.454, 2.313], [0.0, 2.907, 2.313], [-2.518, 2.907, 2.313], [-3.777, 0.727, 2.313], [-1.256, 0.725, 3.85], [-5.035, -1.452, 3.851], [-0.0, 2.912, 3.85], [-2.522, 2.904, 3.85], [-3.776, 0.724, 3.849], [-5.031, 1.455, 4.362], [-3.777, -0.727, 4.367], [-6.294, -0.721, 4.362], [-1.263, 3.63, 4.365], [-2.519, 1.45, 4.368], [-6.292, -0.727, 5.905], [-5.029, 1.456, 5.909], [-1.255, 3.634, 5.908], [-3.779, -0.736, 5.912], [-2.513, 1.447, 5.911], [-1.26, 2.178, 6.408], [-5.032, -0.001, 6.413], [0.003, 4.364, 6.411], [-3.767, 2.174, 6.423], [-2.518, -0.008, 6.417], [-6.297, -2.173, 7.97], [-5.032, -0.003, 7.975], [-1.258, 2.177, 7.964], [-2.511, -0.006, 8.0], [-3.774, 2.177, 8.003], [-6.294, 0.728, 8.438], [-5.036, -1.457, 8.463], [-3.776, 0.723, 8.467], [-1.255, 0.731, 8.47], [-2.51, 2.897, 8.473], [-1.27, 0.737, 10.437], [-5.083, -1.441, 10.435], [-3.769, 0.64, 10.442], [-2.481, 2.931, 10.444], [-6.287, 0.741, 10.59], [-2.529, -0.038, 12.522], [-3.778, 2.138, 12.516], [-5.025, -0.052, 12.57], [-0.027, 0.008, 12.579], [-1.276, 2.141, 12.566], [-5.06, 1.409, 14.601], [-0.035, 1.426, 14.628], [-1.296, 3.595, 14.635], [-2.562, 1.397, 14.605], [-3.816, -0.784, 14.613], [-2.567, 2.835, 16.673], [-3.838, 0.666, 16.663], [-5.095, -1.513, 16.68], [-0.059, 2.849, 16.697], [-1.328, 0.678, 16.688], [-0.08, 4.297, 18.748], [-1.334, 2.117, 18.755], [-2.6, -0.08, 18.724], [-3.862, 2.088, 18.731], [-5.131, -0.078, 18.761]]}, "structure_relaxed_in_r2scan": {"lattice_angstrom": [[0.0, 4.361, 0.0], [-6.294, -2.18, 0.0], [-1.395, 0.621, 35.401]], "species": ["Ni", "Ni", "Ni", "W", "Ni", "W", "Ni", "Ni", "Ni", "Ni", "C", "C", "C", "C", "C", "C", "C", "C", "C", "C", "C", "C", "C", "C", "C", "C", "C", "C", "C", "C", "C", "C", "C", "C", "C", "C", "C", "C", "C", "C", "C", "C", "C", "C", "C", "C", "C", "C", "C", "C", "C", "C", "C", "C", "C", "C", "C", "C", "C", "C", "C", "C", "C", "C", "C", "C", "C", "C", "C", "C", "C", "C", "C", "C", "C", "C", "C", "C", "C", "C", "C", "C", "C", "C", "C", "C", "C", "C", "C", "C", "C", "C", "C", "C", "C", "C", "C", "C", "C", "C", "C", "C", "C", "C", "C", "C", "C", "C", "C", "C", "Ni", "Ni", "Ni", "Ni", "W", "Ni", "W", "Ni", "Ni", "Ni", "Ni", "Ni", "W", "Ni", "Ni", "Ni", "Ni", "W", "Ni", "Ni", "Ni", "Ni", "W", "Ni", "Ni"], "cartesian_positions_angstrom": [[-1.256, 0.741, -14.605], [-2.492, 2.885, -14.617], [-3.795, 0.756, -14.61], [-5.04, -1.427, -14.597], [-6.311, 0.751, -14.568], [-2.56, -0.026, -12.635], [-0.051, -0.022, -12.519], [-5.075, 0.064, -12.517], [-3.745, 2.152, -12.514], [-1.288, 2.174, -12.496], [-0.01, 0.002, -10.538], [-1.27, 2.176, -10.527], [-3.775, 2.185, -10.527], [-5.039, -0.007, -10.53], [-2.519, 0.001, -10.499], [-5.041, -1.458, -10.074], [-0.006, 2.907, -10.068], [-3.784, 0.727, -10.051], [-1.263, 0.727, -10.037], [-2.521, 2.908, -10.035], [-6.295, 0.723, -8.481], [-1.259, 0.729, -8.471], [-5.04, -1.454, -8.482], [-3.783, 0.724, -8.471], [-2.517, 2.904, -8.469], [-0.002, 1.454, -7.97], [-5.039, 1.454, -7.976], [-3.78, -0.731, -7.972], [-1.258, 3.634, -7.97], [-2.522, 1.452, -7.966], [-5.036, 1.454, -6.425], [0.002, 1.453, -6.421], [-3.777, -0.726, -6.421], [-2.52, 1.454, -6.42], [-1.258, 3.633, -6.422], [-6.294, 2.18, -5.911], [-1.258, 2.18, -5.913], [-3.778, 2.181, -5.912], [-5.035, 0.002, -5.913], [-2.517, 0.0, -5.911], [-2.519, -0.001, -4.367], [-0.0, 4.364, -4.368], [-1.256, 2.181, -4.369], [-3.775, 2.182, -4.367], [-5.036, -0.001, -4.369], [-5.034, -1.454, -3.855], [-2.515, 2.907, -3.855], [-3.778, 0.727, -3.856], [0.001, 2.91, -3.855], [-1.26, 0.728, -3.855], [-5.036, -1.454, -2.313], [-2.518, 2.907, -2.313], [-3.777, 0.727, -2.313], [0.0, 2.907, -2.313], [-1.259, 0.727, -2.313], [-3.777, -0.727, -1.799], [-1.259, 3.634, -1.799], [-2.518, 1.454, -1.799], [-5.036, 1.454, -1.799], [0.0, 1.454, -1.799], [-3.777, -0.727, -0.257], [-1.259, 3.634, -0.257], [-2.518, 1.454, -0.257], [-5.036, 1.454, -0.257], [0.0, 1.454, -0.257], [-2.518, 0.0, 0.257], [0.0, 4.361, 0.257], [-1.259, 2.18, 0.257], [-3.777, 2.18, 0.257], [-5.036, 0.0, 0.257], [-2.518, 0.0, 1.799], [0.0, 4.361, 1.799], [-1.259, 2.18, 1.799], [-3.777, 2.18, 1.799], [-5.036, 0.0, 1.799], [-1.259, 0.727, 2.313], [-5.036, -1.454, 2.313], [0.0, 2.907, 2.313], [-2.518, 2.907, 2.313], [-3.777, 0.727, 2.313], [-1.26, 0.729, 3.857], [-5.041, -1.455, 3.856], [0.0, 2.913, 3.856], [-2.52, 2.909, 3.857], [-3.775, 0.725, 3.856], [-5.032, 1.453, 4.369], [-3.781, -0.729, 4.366], [-6.295, -0.72, 4.365], [-1.262, 3.636, 4.367], [-2.52, 1.456, 4.37], [-6.291, -0.727, 5.911], [-5.034, 1.456, 5.919], [-1.26, 3.631, 5.915], [-3.773, -0.726, 5.917], [-2.52, 1.454, 5.919], [-1.259, 2.176, 6.416], [-5.03, 0.0, 6.415], [-0.002, 4.362, 6.415], [-3.776, 2.183, 6.428], [-2.517, 0.002, 6.425], [-6.289, -2.183, 7.98], [-5.034, 0.0, 7.995], [-1.26, 2.176, 7.982], [-2.513, 0.006, 8.012], [-3.767, 2.183, 8.019], [-6.299, 0.724, 8.444], [-5.034, -1.458, 8.471], [-3.777, 0.732, 8.474], [-1.245, 0.728, 8.472], [-2.507, 2.911, 8.482], [-1.232, 0.73, 10.441], [-5.07, -1.428, 10.458], [-3.74, 0.66, 10.461], [-2.469, 2.927, 10.464], [-6.256, 0.749, 10.58], [-2.504, -0.028, 12.512], [-3.774, 2.151, 12.541], [-5.019, -0.033, 12.554], [-0.028, 0.019, 12.561], [-1.264, 2.163, 12.551], [-5.065, 1.411, 14.602], [-0.034, 1.422, 14.619], [-1.294, 3.597, 14.631], [-2.556, 1.412, 14.597], [-3.813, -0.764, 14.602], [-2.582, 2.842, 16.675], [-3.843, 0.668, 16.661], [-5.104, -1.508, 16.673], [-0.07, 2.857, 16.685], [-1.331, 0.683, 16.671], [-0.1, 4.289, 18.743], [-1.357, 2.113, 18.749], [-2.619, -0.072, 18.715], [-3.879, 2.102, 18.727], [-5.143, -0.066, 18.744]]}}], "run_times": ["structure search with the learned potential PET-MAD, 8 runs (122 to 201 atoms): 783 to 1,735 s each on 16 vCPUs (AMD EPYC).", "r²SCAN relaxation in our DFT code, 2 runs (135 to 145 atoms): 142 to 262 s each on 16 vCPUs (AMD EPYC).", "r²SCAN single point in our DFT code (145 atoms): 845 s on 16 vCPUs (Intel Xeon).", "r²SCAN single point in our DFT code (135 atoms): 118 s on 16 vCPUs (Intel Xeon)."]}